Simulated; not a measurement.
{"formula": "WSeS", "space_group": "P-3m1", "property": "infrared spectrum", "method": {"name": "r²SCAN+rVV10, from the harmonic vibrations at Γ and the Born charges, with the response to a field in r²SCAN", "program": "dft", "known_error": "In our tests of r²SCAN on 200 measured infrared and Raman lines of 41 crystals, half of the frequencies were within 1.6% and nine in ten within 7%, soft ones worst, but no intensity was compared with a measurement."}, "notes": ["By symmetry, the optical modes are 6A1g + 6Eg, seen in Raman spectra alone; and 5A2u + 5Eu, seen in infrared spectra alone.", "Only a few kinds of bond are examined in naming a mode's motion, so it may also stretch others.", "The lines are at their harmonic, transverse frequencies. Stability away from Γ wasn't calculated. Intensities are areas, averaged over directions and for a mole of the formula as it's written. A relative one has the largest as 100, and is null where symmetry forbids the line. Brackets give the direction of the field that is absorbed. Only the main shares of the kinetic energy are given.", "The values leave out spin–orbit coupling.", "The remaining notes are on the crystal's structure and ground state.", "With spin–orbit coupling a gap in r²SCAN+rVV10 is usually too narrow, so it needn't be nearer the real one than the gap without."], "caution": "Some of these results are doubtful; see the notes after them.", "structure": {"cell": {"a": 3.232, "c": 25.659}, "sites": [["W", "2d", "1/3", "2/3", 0.1207], ["W", "2d", "1/3", "2/3", 0.6293], ["Se", "2d", "1/3", "2/3", 0.3048], ["Se", "2d", "1/3", "2/3", 0.4365], ["S", "2d", "1/3", "2/3", 0.8191], ["S", "2d", "1/3", "2/3", 0.9393]], "relaxed_in": "r²SCAN+rVV10", "starting_structure": "a calculated one from the Alexandria database"}, "values": {"infrared_active_lines": 10, "strongest_line_cm-1": 252, "its_intensity_km_per_mol": 15.0, "total_intensity_km_per_mol": 20.9, "highest_polar_longitudinal_frequency_cm-1": 429, "lines": [{"frequency_cm-1": 16, "symmetry": "Eg", "relative_intensity": null, "raman_active": true, "kinetic_energy": "W 61%, Se 31%"}, {"frequency_cm-1": 17, "symmetry": "Eu (⊥ c)", "relative_intensity": 0, "raman_active": false, "kinetic_energy": "W 66%, Se 19%"}, {"frequency_cm-1": 24, "symmetry": "Eg", "relative_intensity": null, "raman_active": true, "kinetic_energy": "W 68%, S 17%, Se 15%"}, {"frequency_cm-1": 28, "symmetry": "A1g", "relative_intensity": null, "raman_active": true, "kinetic_energy": "W 60%, Se 33%"}, {"frequency_cm-1": 29, "symmetry": "A2u (∥ c)", "relative_intensity": 0, "raman_active": false, "kinetic_energy": "W 66%, Se 19%"}, {"frequency_cm-1": 41, "symmetry": "A1g", "relative_intensity": null, "raman_active": true, "kinetic_energy": "W 69%, S 18%"}, {"frequency_cm-1": 177, "symmetry": "Eu (⊥ c)", "relative_intensity": 0, "raman_active": false, "kinetic_energy": "Se 100%", "motion": "stretches W–Se"}, {"frequency_cm-1": 178, "symmetry": "Eg", "relative_intensity": null, "raman_active": true, "kinetic_energy": "Se 100%", "motion": "stretches W–Se"}, {"frequency_cm-1": 252, "symmetry": "Eu (⊥ c)", "relative_intensity": 100, "raman_active": false, "kinetic_energy": "Se 54%, W 46%", "motion": "stretches W–Se"}, {"frequency_cm-1": 252, "symmetry": "Eg", "relative_intensity": null, "raman_active": true, "kinetic_energy": "Se 54%, W 46%", "motion": "stretches W–Se"}, {"frequency_cm-1": 254, "symmetry": "A2u (∥ c)", "relative_intensity": 0, "raman_active": false, "kinetic_energy": "Se 100%", "motion": "stretches W–Se"}, {"frequency_cm-1": 255, "symmetry": "A1g", "relative_intensity": null, "raman_active": true, "kinetic_energy": "Se 100%", "motion": "stretches W–Se"}, {"frequency_cm-1": 290, "symmetry": "Eu (⊥ c)", "relative_intensity": 0, "raman_active": false, "kinetic_energy": "S 100%", "motion": "stretches W–S"}, {"frequency_cm-1": 291, "symmetry": "Eg", "relative_intensity": null, "raman_active": true, "kinetic_energy": "S 100%", "motion": "stretches W–S"}, {"frequency_cm-1": 314, "symmetry": "A2u (∥ c)", "relative_intensity": 9, "raman_active": false, "kinetic_energy": "Se 54%, W 46%", "motion": "stretches W–Se"}, {"frequency_cm-1": 315, "symmetry": "A1g", "relative_intensity": null, "raman_active": true, "kinetic_energy": "Se 54%, W 46%", "motion": "stretches W–Se"}, {"frequency_cm-1": 346, "symmetry": "Eu (⊥ c)", "relative_intensity": 18, "raman_active": false, "kinetic_energy": "S 74%, W 26%", "motion": "stretches W–S"}, {"frequency_cm-1": 346, "symmetry": "Eg", "relative_intensity": null, "raman_active": true, "kinetic_energy": "S 74%, W 26%", "motion": "stretches W–S"}, {"frequency_cm-1": 419, "symmetry": "A2u (∥ c)", "relative_intensity": 0, "raman_active": false, "kinetic_energy": "S 100%", "motion": "stretches W–S"}, {"frequency_cm-1": 421, "symmetry": "A1g", "relative_intensity": null, "raman_active": true, "kinetic_energy": "S 99%", "motion": "stretches W–S"}, {"frequency_cm-1": 428, "symmetry": "A2u (∥ c)", "relative_intensity": 12, "raman_active": false, "kinetic_energy": "S 75%, W 25%", "motion": "stretches W–S"}, {"frequency_cm-1": 431, "symmetry": "A1g", "relative_intensity": null, "raman_active": true, "kinetic_energy": "S 76%, W 24%", "motion": "stretches W–S"}]}, "ground_state": {"method": "r²SCAN+rVV10", "program": "dft", "energy_above_hull_meV_per_atom": 13, "magnetic_order": "none"}, "notes_on_the_results": {"notes": ["The Born charges, as means over directions and each element's atoms, are −0.65 for W, 0.46 for Se and 0.19 for S. A line's dipole needn't follow from the mean Born charges, since their principal values run from −1.15 to −0.36 for W.", "The lowest vibration at Γ, at 16 cm⁻¹, is too near zero to tell whether the crystal would distort.", "The remaining notes are on the crystal's structure and ground state.", "At its size, the gap in r²SCAN+rVV10 is typically 20 to 40% too narrow, by our tests, and can be under half the real one."]}, "run_times": {"this_property": ["r²SCAN+rVV10 finite-difference Γ-point phonons with their ground state (12 atoms, 144 k-points): 93 s on 16 vCPUs (AMD EPYC).", "r²SCAN DFPT permittivity and Born charges with their ground state (12 atoms, 144 k-points, further k-points of its own for the field's response): 28 s on 16 vCPUs (AMD EPYC).", "Together these used 32 vCPU-minutes."]}}